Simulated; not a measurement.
{"title": "Ge₂H₆(g) → Ge₂H₅* + H*, at neighbouring atoms of two dimers in one row (bare Si and bare Si) on otherwise H-covered Si(001)-2×1", "sort": "dissociative adsorption", "process": "epitaxy on Si from the vapour, or its doping, pretreatment or contamination", "equation": "Ge₂H₆(g) → Ge₂H₅* + H*", "surface": "H-covered Si(001)-2×1: rows of dimers, eight to a cell. Each dangling bond bears H, except at the reacting site. The site is neighbouring atoms of two dimers in one row (Si and Si), which are bare. What it costs to uncover a site isn't counted. In the equation, * marks a group on the surface.", "molecules": ["digermane"], "series": [{"series": "dissociative adsorption, as the cover of the other sites changes (reaction: Ge₂H₆(g) → Ge₂H₅* + H*; crystal: Si; face: (001)-2×1; at neighbouring atoms of two dimers in one row (bare Si and bare Si))", "what_changes": "the cover of the other sites", "here": "H"}, {"series": "dissociative adsorption, as the site changes (reaction: Ge₂H₆(g) → Ge₂H₅* + H*; crystal: Si; face: (001)-2×1; cover of the other sites: H)", "what_changes": "the site", "here": "at neighbouring atoms of two dimers in one row (bare Si and bare Si)"}, {"series": "dissociative adsorption, as the reaction changes (crystal: Si; face: (001)-2×1; cover of the other sites: H; at neighbouring atoms of two dimers in one row (bare Si and bare Si))", "what_changes": "the reaction", "here": "Ge₂H₆(g) → Ge₂H₅* + H*"}], "method": {"slab": "The slab has 7 atomic layers, and was built at the bulk's r²SCAN+rVV10 lattice constants. Its lowest two layers are held, as is the underside's ending of H. The top's reconstruction and cover were chosen, and weren't tested against others. For this record DFT relaxed all but the 64 held atoms of the slab's 158 (Si₁₁₂H₄₆), in a periodic cell of 15.37 by 15.37 Å at 90° (2.36 nm²) that is 27.5 Å high.", "dft": "Plane-wave PAW DFT in our DFT code, with a cutoff of 510 eV (around which the plane waves fade out), the single k-point (0.25, 0.25), Gaussian smearing of 0.02 eV and a dipole correction. Each gas is one molecule in a box, at the same cutoff. Structures were converged on r²SCAN+rVV10's own forces, to 0.03 eV/Å unless a doubt says otherwise, by our optimiser, in which a learned potential only chooses the next point. Each energy is then a single point with a search for lower electronic states, magnetic ones included. The values in HSE06-D3(BJ), rev-vdW-DF2 and RPBE are such single points on r²SCAN+rVV10's structures, and not those methods' own minima or saddles. RPBE has no dispersion term, so can put a state that dispersion binds, as it does a large adsorbed molecule, far too high.", "search": "Paths were searched with the potential PET-MAD (PET-MAD-S 1.6, learned from r²SCAN without spin), with D3(BJ) added. From 2 choices of reacting atoms it relaxed 133 poses with the bonds half made, tried to climb from 23 of them to saddles, and drove the bonds from 10 other starts, and found 14 paths, repeats included. 3 of the lowest paths were then tried in DFT. The record gives one that runs downhill from the gas if there is one, and otherwise the lowest, preferring those without side reactions. Each saddle has a negative curvature in DFT, and was followed down on both sides. A lower path, or another reaction altogether, may exist. Any barrier between the gas and the path's start wasn't searched for in DFT.", "zero_point_terms": "They are harmonic, from the vibrations of 17 atoms at and around the reacting bonds, with all the others held. Each is for r²SCAN+rVV10's own states, and needn't suit a method whose value is between others."}, "known_errors": ["This sort of step missed our check against measurements. Against 3 measured activation energies of hydrides' and HCl's sticking on Si(001) and Ge(001), with zero-point terms added and the lowest of our mechanisms for each, r²SCAN+rVV10 was off by 0.33 eV on average (98% of their mean size), and too low in each. On the same structures the error was 0.26 eV (77%) in HSE06-D3(BJ), 0.21 eV (62%) in rev-vdW-DF2, 0.19 eV (57%) in RPBE. An apparent activation energy of sticking is only a rough measure of the saddle's energy from the gas.", "In 94 random steps of this kind, a second search with two to four times the tries found a path more than 0.1 eV lower, or one with no barrier, in 6, where barriers averaged 1.0 eV. Six slower ones hadn't ended, and neither search can find a mechanism that wasn't among its routes.", "On our structures, mostly of non-metals, VASP's single points repeated 133 of r²SCAN+rVV10's barriers to 0.008 eV on average (1% of their mean size), and 159 reaction energies to 0.012 eV (1%). A finer k-mesh moved such values by under 0.01 eV on average (under 1%), and by 0.17 eV at most.", "Energies are electronic ones, extrapolated to no smearing, with no zero-point, thermal or entropy terms and no spin–orbit coupling. They hold for this slab and coverage, and the slab's size wasn't varied for this case."], "doubts": ["Some of these results are doubtful; see the notes after them."], "reacting_bonds": {"site_and_mechanism": "Ge₂H₅ goes to a surface Si atom and H to the other", "bonds_to_form": ["Ge160–Si11", "H161–Si15"], "bonds_to_break": ["Ge160–H161"]}, "outcome": "One saddle was found on the path.", "values": [{"quantity": "barrier", "definition": "The energy of the saddle less that of the adsorbed complex. The path itself starts 0.04 eV above the latter, and no barrier between those two was calculated. In rev-vdW-DF2 and RPBE, another of the path's saddles or minima gives a larger value, which is the one given.", "eV": {"r²SCAN+rVV10": 0.07, "HSE06-D3(BJ)": 0.15, "rev-vdW-DF2": 0.02, "RPBE": 0.0}, "agreement": "The slab's 3 methods with dispersion span 0.13 eV.", "zero_point_term_to_add_eV": {"r²SCAN+rVV10": -0.03}}, {"quantity": "saddle's energy from the gas", "definition": "The energy of the saddle less that of the reactants apart. It's negative where the saddle lies below the gas's level.", "eV": {"r²SCAN+rVV10": -0.35, "HSE06-D3(BJ)": -0.51, "rev-vdW-DF2": -0.57, "RPBE": 0.02}, "agreement": "The slab's 3 methods with dispersion agree on the sign, and span 0.22 eV, or 63% of r²SCAN+rVV10's value.", "zero_point_term_to_add_eV": {"r²SCAN+rVV10": -0.02}}, {"quantity": "reverse barrier", "definition": "The energy of the saddle less that of the path's end.", "eV": {"r²SCAN+rVV10": 2.38, "HSE06-D3(BJ)": 2.41, "rev-vdW-DF2": 2.15, "RPBE": 2.18}, "agreement": "The slab's 3 methods with dispersion span 0.26 eV, or 11% of r²SCAN+rVV10's value.", "zero_point_term_to_add_eV": {"r²SCAN+rVV10": -0.07}}, {"quantity": "largest rise", "definition": "Each method's own largest rise from one state to a later one, between the reactants and the products, among the states that it calculated. In r²SCAN+rVV10 it's from the adsorbed complex to the saddle.", "eV": {"r²SCAN+rVV10": 0.07, "HSE06-D3(BJ)": 0.15, "rev-vdW-DF2": 0.02, "RPBE": 0.33}, "agreement": "The slab's 3 methods with dispersion span 0.13 eV.", "zero_point_term_to_add_eV": {"r²SCAN+rVV10": -0.03}}, {"quantity": "adsorption energy", "definition": "The energy of the adsorbed complex less that of the reactants apart. It's negative where the gas binds, before it reacts. Only places near the reacting sites were searched.", "eV": {"r²SCAN+rVV10": -0.43, "HSE06-D3(BJ)": -0.65, "rev-vdW-DF2": -0.45, "RPBE": 0.33}, "agreement": "The slab's 3 methods with dispersion agree on the sign, and span 0.22 eV, or 51% of r²SCAN+rVV10's value. RPBE, without dispersion, has the opposite sign to r²SCAN+rVV10.", "zero_point_term_to_add_eV": {"r²SCAN+rVV10": 0.01}}, {"quantity": "reaction energy", "definition": "The energy of the path's end less that of the reactants apart. It's negative where the step releases energy. The product is the minimum in which this path ends, and may not be the lowest.", "eV": {"r²SCAN+rVV10": -2.73, "HSE06-D3(BJ)": -2.92, "rev-vdW-DF2": -2.72, "RPBE": -2.16}, "agreement": "The slab's 3 methods with dispersion agree on the sign, and span 0.20 eV, or 7% of r²SCAN+rVV10's value. RPBE, without dispersion, has the same sign as r²SCAN+rVV10.", "zero_point_term_to_add_eV": {"r²SCAN+rVV10": 0.04}}], "rate_constants": {"about": "log₁₀ of rates in s⁻¹ over one saddle at one site, by harmonic transition-state theory. Each takes its method's energies, and r²SCAN+rVV10's quantum vibrations of the atoms that the zero-point terms cover, with those under 50 cm⁻¹ raised to that. The spread is that of the methods with dispersion. It isn't the whole error, since tunnelling, other paths, anharmonic motion and the other atoms' entropy are left out. None is given where a barrier is too low for the theory, or from a molecule that the method binds by under 3kT. They haven't been checked against measurements, and aren't rates of growth or etching.", "tables": [{"of": "From the gas over the saddle. It's for a free site and an ideal gas at 1 Torr, and holds while adsorbed molecules mostly desorb again. None is given where they would mostly fill the site.", "rates": [{"celsius": 400, "log10_per_second": {"r²SCAN+rVV10": 3.6, "HSE06-D3(BJ)": null, "rev-vdW-DF2": null, "RPBE": 0.8}}, {"celsius": 600, "log10_per_second": {"r²SCAN+rVV10": 3.1, "HSE06-D3(BJ)": 4.0, "rev-vdW-DF2": 4.4, "RPBE": 1.0}, "spread_in_decades": 1.3}, {"celsius": 800, "log10_per_second": {"r²SCAN+rVV10": 2.9, "HSE06-D3(BJ)": 3.6, "rev-vdW-DF2": 3.9, "RPBE": 1.1}, "spread_in_decades": 1.0}, {"celsius": 1000, "log10_per_second": {"r²SCAN+rVV10": 2.8, "HSE06-D3(BJ)": 3.4, "rev-vdW-DF2": 3.6, "RPBE": 1.3}, "spread_in_decades": 0.8}]}, {"of": "From the adsorbed complex over the saddle. The molecule can desorb instead, so this doesn't rank gases by how readily they react. In rev-vdW-DF2 and RPBE another saddle or minimum gives a larger rise, so there the step is probably slower.", "rates": [{"celsius": 400, "log10_per_second": {"r²SCAN+rVV10": 11.5, "HSE06-D3(BJ)": 10.9, "rev-vdW-DF2": null, "RPBE": null}}, {"celsius": 600, "log10_per_second": {"r²SCAN+rVV10": 11.5, "HSE06-D3(BJ)": 11.1, "rev-vdW-DF2": null, "RPBE": null}}, {"celsius": 800, "log10_per_second": {"r²SCAN+rVV10": 11.6, "HSE06-D3(BJ)": 11.2, "rev-vdW-DF2": null, "RPBE": null}}, {"celsius": 1000, "log10_per_second": {"r²SCAN+rVV10": 11.6, "HSE06-D3(BJ)": 11.3, "rev-vdW-DF2": null, "RPBE": null}}]}, {"of": "Backwards from the path's end over the saddle.", "rates": [{"celsius": 400, "log10_per_second": {"r²SCAN+rVV10": -4.7, "HSE06-D3(BJ)": -4.9, "rev-vdW-DF2": -2.9, "RPBE": -3.2}, "spread_in_decades": 2.0}, {"celsius": 600, "log10_per_second": {"r²SCAN+rVV10": -0.6, "HSE06-D3(BJ)": -0.8, "rev-vdW-DF2": 0.7, "RPBE": 0.5}, "spread_in_decades": 1.5}, {"celsius": 800, "log10_per_second": {"r²SCAN+rVV10": 1.9, "HSE06-D3(BJ)": 1.7, "rev-vdW-DF2": 3.0, "RPBE": 2.8}, "spread_in_decades": 1.3}, {"celsius": 1000, "log10_per_second": {"r²SCAN+rVV10": 3.6, "HSE06-D3(BJ)": 3.5, "rev-vdW-DF2": 4.5, "RPBE": 4.4}, "spread_in_decades": 1.0}]}]}, "states": {"about": "All of these are r²SCAN+rVV10's, unless a key names another method. An atom's number is its place in the cell, and a bonded neighbour is any atom within about 1.3 times the sum of the covalent radii, which at a saddle can be a mere contact. Energies count from the surface before the step, with any arriving gas far away. An imaginary wavenumber is from DFT's curvature along a direction that the optimiser's model gave, so its size is a lower limit. Stiff vibrations are the harmonic ones above 1300 cm⁻¹, of the atoms around the reacting bonds alone. Bader's charges are left out where their basins were doubtful, and on a slab with covalent bonds between like atoms, where their signs can mislead. Löwdin's are on another scale, and are too positive by the electrons that their orbitals miss, as their mean shows. Atoms' moments are Hirshfeld's. A slab's gap and edges are those of the whole thin slab at its k-points, surface states and underside included, so they aren't the material's own. Those points omit Γ, so they can overstate even the slab's gap, and serve only to compare states. Where a molecule has no bound empty level, its LUMO is a state of its box. The dipole is the whole cell's, and is positive where its positive end is on top.", "in_order": [{"state": "the surface before the step", "is": "a minimum", "stiff_vibrations_per_cm": [2157, 2160], "bonded_neighbours_Å": {"Si11": "Si27 2.34, Si23 2.34, Si12 2.40", "Si15": "Si31 2.34, Si27 2.34, Si16 2.40"}, "loewdin_charges_e": {"Si11": 0.03, "Si15": 0.02, "mean of all atoms": 0.04}, "moments_muB": {"cell": 0.0, "Si15": -0.57, "Si11": 0.57}, "gap_eV": {"r²SCAN+rVV10": 1.24, "HSE06-D3(BJ)": 1.55}, "band_edges_from_the_vacuum_eV": {"r²SCAN+rVV10": {"highest_filled": -5.13, "lowest_empty": -3.89}, "HSE06-D3(BJ)": {"highest_filled": -5.3, "lowest_empty": -3.74}}, "dipole_e_Å": 0.19}, {"state": "the arriving gas", "is": "a molecule of Ge₂H₆", "lengths_Å": {"Ge160–H161": 1.52}, "stiff_vibrations_per_cm": [2136, 2141, 2145, 2146, 2155, 2156], "bonded_neighbours_Å": {"Ge160": "H162 1.52, H163 1.52, H161 1.52, Ge159 2.40", "H161": "Ge160 1.52"}, "loewdin_charges_e": {"Ge160": 0.28, "H161": -0.04, "mean of all atoms": 0.04}, "homo_lumo_gap_eV": {"r²SCAN+rVV10": 6.99, "HSE06-D3(BJ)": 7.16}}, {"state": "the adsorbed complex", "is": "a minimum off the path, the lowest that was found with the gas whole, which may lie at another site", "energy_eV": -0.43, "lengths_Å": {"Ge160–H161": 1.53, "Ge160–Si15": 3.65, "Ge159–Si15": 3.73}, "stiff_vibrations_per_cm": [2102, 2109, 2115, 2120, 2125, 2136, 2156, 2159], "bonded_neighbours_Å": {"Si15": "Si27 2.34, Si31 2.34, Si16 2.39", "Ge159": "H164 1.53, H166 1.53, H165 1.53, Ge160 2.41", "Ge160": "H162 1.53, H163 1.53, H161 1.53, Ge159 2.41", "H161": "Ge160 1.53"}, "loewdin_charges_e": {"Si15": 0.02, "Ge159": 0.25, "Ge160": 0.25, "H161": -0.07, "mean of all atoms": 0.04}, "moments_muB": {"cell": 0.0, "Si11": 0.54, "Si15": -0.5}, "gap_eV": {"r²SCAN+rVV10": 1.21, "HSE06-D3(BJ)": 1.53}, "dipole_e_Å": 0.22}, {"state": "the path's start", "is": "a minimum", "energy_eV": -0.39, "lengths_Å": {"Ge160–Si11": 3.89, "H161–Si15": 1.73, "Ge160–H161": 1.64}, "stiff_vibrations_per_cm": [1671, 2111, 2121, 2129, 2151, 2163, 2174, 2188], "bonded_neighbours_Å": {"Si11": "Si27 2.37, Si23 2.39, Si12 2.44", "Si15": "H161 1.73, Si27 2.33, Si31 2.34, Si16 2.40", "Ge160": "H162 1.52, H163 1.53, H161 1.64, Ge159 2.40", "H161": "Ge160 1.64, Si15 1.73"}, "loewdin_charges_e": {"Si11": -0.25, "Si15": 0.22, "Ge160": 0.39, "H161": -0.07, "mean of all atoms": 0.04}, "gap_eV": {"r²SCAN+rVV10": 0.99, "HSE06-D3(BJ)": 1.37}, "dipole_e_Å": 0.61}, {"state": "the saddle", "is": "a saddle", "energy_eV": -0.35, "lengths_Å": {"Ge160–Si11": 3.46, "H161–Si15": 1.71, "Ge160–H161": 1.71}, "angles_deg": {"H161–Ge160–Si11": 70, "Ge160–H161–Si15": 155}, "imaginary_wavenumber_per_cm": 31, "stiff_vibrations_per_cm": [1457, 2076, 2089, 2133, 2142, 2154, 2155, 2169], "bonded_neighbours_Å": {"Si11": "Si27 2.35, Si23 2.39, Si12 2.43", "Si15": "H161 1.71, Si27 2.32, Si31 2.35, Si16 2.40", "Ge160": "H162 1.53, H163 1.54, H161 1.71, Ge159 2.40", "H161": "Ge160 1.71, Si15 1.71"}, "loewdin_charges_e": {"Si11": -0.17, "Si15": 0.2, "Ge160": 0.32, "H161": -0.08, "mean of all atoms": 0.04}, "gap_eV": {"r²SCAN+rVV10": 1.01, "HSE06-D3(BJ)": 1.33}, "dipole_e_Å": 0.43}, {"state": "the path's end", "is": "a minimum", "energy_eV": -2.73, "lengths_Å": {"Ge160–Si11": 2.38, "H161–Si15": 1.49, "Ge160–H161": 3.71}, "stiff_vibrations_per_cm": [2088, 2099, 2127, 2141, 2148, 2151, 2155, 2162], "bonded_neighbours_Å": {"Si11": "Si23 2.36, Si27 2.36, Si12 2.41, Ge160 2.38", "Si15": "H161 1.49, Si31 2.35, Si27 2.36, Si16 2.41", "Ge160": "H162 1.53, H163 1.53, Si11 2.38, Ge159 2.41", "H161": "Si15 1.49"}, "loewdin_charges_e": {"Si11": 0.05, "Si15": 0.15, "Ge160": 0.14, "H161": -0.04, "mean of all atoms": 0.04}, "gap_eV": {"r²SCAN+rVV10": 1.97, "HSE06-D3(BJ)": 2.43}, "dipole_e_Å": 0.21}]}, "structures": {"about": "Positions in Å of the reacting groups and the atoms that hold them, with the vacuum along +z. The slab is periodic in its plane, so two bonded atoms may be printed a cell apart. The minima and saddles are r²SCAN+rVV10's.", "the path's start": "Si11 8.29 7.71 15.27; Si12 10.71 7.68 15.01; Si15 8.47 11.46 14.68; Si16 10.86 11.51 14.94; Si23 7.81 5.86 13.83; Si27 7.81 9.44 13.73; Si31 7.76 13.49 13.75; Ge159 8.03 9.18 18.82; Ge160 6.91 10.71 17.34; H161 8.07 11.32 16.35; H162 5.87 10.14 16.39; H163 6.43 12.03 17.93; H164 9.48 9.07 18.39; H165 7.95 9.75 20.24; H166 7.31 7.85 18.72", "the saddle": "Si11 8.32 7.77 15.16; Si12 10.74 7.70 15.00; Si15 8.45 11.44 14.75; Si16 10.84 11.50 14.95; Si23 7.80 5.85 13.83; Si27 7.81 9.50 13.66; Si31 7.76 13.47 13.79; Ge159 7.90 8.34 18.82; Ge160 6.98 10.04 17.40; H161 7.98 10.86 16.29; H162 5.75 9.69 16.58; H163 6.69 11.36 18.15; H164 9.41 8.30 18.63; H165 7.58 8.60 20.30; H166 7.27 7.04 18.34", "the path's end": "Si11 8.40 7.69 14.99; Si12 10.81 7.69 14.98; Si15 8.40 11.53 14.98; Si16 10.81 11.53 14.99; Si23 7.79 5.77 13.78; Si27 7.80 9.61 13.75; Si31 7.80 13.45 13.76; Ge159 7.78 6.00 18.63; Ge160 7.58 7.93 17.21; H161 7.86 11.54 16.37; H162 6.12 8.38 17.17; H163 8.37 9.08 17.85; H164 9.12 5.31 18.42; H165 7.67 6.43 20.10; H166 6.66 5.01 18.34"}, "notes_on_the_results": {"doubts": ["At the saddle none of the step's own bonds is clearly forming or breaking: each is either well beyond a bond's length or little changed by the unstable mode, in which H165 moves most. So it's either a very loose saddle or that of another motion on the way, such as a group's turning. Values that rest on it are this path's, and a better path may lie lower."]}, "run_times": ["relaxations with the learned potential PET-MAD and D3(BJ) (158 atoms): 51 s on 8 vCPUs (AMD EPYC).", "r²SCAN+rVV10 relaxation in our DFT code, with the learned potential PET-MAD choosing the steps, 8 runs (158 to 166 atoms): 43 to 1,494 s each on 16 vCPUs (AMD EPYC, Intel Xeon).", "r²SCAN+rVV10 single point in our DFT code, with a search for lower electronic states, 11 runs (158 to 166 atoms): 157 to 682 s each on 16 vCPUs (AMD EPYC, Intel Xeon).", "search for the step's paths with the learned potential PET-MAD and D3(BJ) (166 atoms): 2,750 s on 16 vCPUs (Intel Xeon).", "r²SCAN+rVV10 relaxation of a molecule in our DFT code, with the learned potential PET-MAD choosing the steps (8 atoms): 21 s on 8 vCPUs (AMD EPYC).", "r²SCAN+rVV10 single point of a molecule in our DFT code, with a search for lower electronic states (8 atoms): 20 s on 8 vCPUs (AMD EPYC).", "r²SCAN+rVV10 search for saddles and their ends in our DFT code, with the learned potential PET-MAD choosing the steps (166 atoms): 3,932 s on 16 vCPUs (Intel Xeon).", "rev-vdW-DF2 single point of a molecule in our DFT code, with a search for lower electronic states (8 atoms): 14 s on 8 vCPUs (AMD EPYC).", "RPBE single point of a molecule in our DFT code, with a search for lower electronic states (8 atoms): 6 s on 8 vCPUs (AMD EPYC).", "HSE06-D3(BJ) single point of a molecule in our DFT code, with a search for lower electronic states (8 atoms): 18 s on 8 vCPUs (AMD EPYC).", "rev-vdW-DF2 single point in our DFT code, with a search for lower electronic states (158 atoms): 150 s on 16 vCPUs (AMD EPYC).", "RPBE single point in our DFT code, with a search for lower electronic states (158 atoms): 111 s on 16 vCPUs (AMD EPYC).", "HSE06-D3(BJ) single point in our DFT code, with a search for lower electronic states (158 atoms): 21 s on one H200.", "rev-vdW-DF2 single points on 4 structures in our DFT code, with a search for lower electronic states (166 atoms): 387 s on 16 vCPUs (AMD EPYC).", "RPBE single points on 4 structures in our DFT code, with a search for lower electronic states (166 atoms): 492 s on 16 vCPUs (AMD EPYC).", "HSE06-D3(BJ) single points on 4 structures in our DFT code, with a search for lower electronic states (166 atoms): 114 s on one H100.", "r²SCAN+rVV10 force constants by finite differences in our DFT code, 5 runs (158 to 166 atoms): 1,155 to 4,754 s each on 16 vCPUs (AMD EPYC, Intel Xeon).", "r²SCAN+rVV10 force constants by finite differences in our DFT code (8 atoms): 106 s on 8 vCPUs (AMD EPYC)."]}